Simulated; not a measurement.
{"series": "Ions by the loss of NMe2 from Ga(NMe2)X, in the gas", "what_changes": "the ligand X", "about": "These values are gathered from the members' own records, and the series may have further members that aren't given here. A pair of members is compared in the methods that have both. The methods disagree on it if two put it in opposite orders, each by more than any stated margin, and it's otherwise too close to tell if one is within that margin. Signs are counted likewise. A percentage is null where the mean size is within the margin. Agreement between methods doesn't show that they're right.", "quantities": [{"quantity": "the threshold at 0 K of dissociative attachment, with the electron on what is lost, in eV", "methods_and_checks": ["A threshold is the least energy that an electron has to bring for the parts at rest, with no barrier or resonance calculated, and a negative one means that the step gives out energy. Single points in PySCF, in a triple-zeta basis with diffuse functions (quadruple zeta for CCSD(T)), on ωB97X-D3(BJ) structures, with a shared spin–orbit shift and, unless the value is vertical, zero-point energy. A member may never have been made. Each ion has the lowest form that any start reached. Other isomers weren't searched for, and may lie lower. Thresholds of attachment aren't checked against measurements."], "members": [{"member": "e⁻ + GaH(NMe2) → GaH + NMe2⁻ (X = H)", "ωB97M-V": 1.07, "PBE0-D3(BJ)": 1.23, "r²SCAN-D4": 1.29, "B2GP-PLYP-D3(BJ)": 1.28, "CCSD(T)": 1.18}, {"member": "e⁻ + GaMe(NMe2) → GaMe + NMe2⁻ (X = Me)", "ωB97M-V": 0.99, "PBE0-D3(BJ)": 1.14, "r²SCAN-D4": 1.18, "B2GP-PLYP-D3(BJ)": 1.17, "CCSD(T)": 1.11}, {"member": "e⁻ + GaCl(NMe2) → GaCl + NMe2⁻ (X = Cl)", "ωB97M-V": 0.27, "PBE0-D3(BJ)": 0.41, "r²SCAN-D4": 0.44, "B2GP-PLYP-D3(BJ)": 0.45, "CCSD(T)": 0.39}, {"member": "e⁻ + Ga(NMe2)2 → Ga(NMe2) + NMe2⁻ (X = NMe2, dimethylamido)", "ωB97M-V": 0.48, "PBE0-D3(BJ)": 0.6, "r²SCAN-D4": 0.64, "B2GP-PLYP-D3(BJ)": 0.61, "CCSD(T)": 0.59}], "agreement": {"margin": 0.05, "all methods": {"on_each_member's_sign": {"agree": 4, "disagree": 0}, "on_each_pair's_order": {"agree": 6, "disagree": 0}}, "PBE0-D3(BJ) against ωB97M-V": {"on_each_member's_sign": {"agree": 4, "disagree": 0}, "on_each_pair's_order": {"agree": 6, "disagree": 0}, "mean_difference": 0.142, "mean_absolute_difference_as_percent_of_the_mean_size": 20.3, "mean_absolute_difference_in_changes_between_members_as_percent_of_their_mean_size": 4.5}, "r²SCAN-D4 against ωB97M-V": {"on_each_member's_sign": {"agree": 4, "disagree": 0}, "on_each_pair's_order": {"agree": 6, "disagree": 0}, "mean_difference": 0.185, "mean_absolute_difference_as_percent_of_the_mean_size": 26.3, "mean_absolute_difference_in_changes_between_members_as_percent_of_their_mean_size": 6.9}, "B2GP-PLYP-D3(BJ) against ωB97M-V": {"on_each_member's_sign": {"agree": 4, "disagree": 0}, "on_each_pair's_order": {"agree": 6, "disagree": 0}, "mean_difference": 0.175, "mean_absolute_difference_as_percent_of_the_mean_size": 24.9, "mean_absolute_difference_in_changes_between_members_as_percent_of_their_mean_size": 8.2}, "CCSD(T) against ωB97M-V": {"on_each_member's_sign": {"agree": 4, "disagree": 0}, "on_each_pair's_order": {"agree": 6, "disagree": 0}, "mean_difference": 0.115, "mean_absolute_difference_as_percent_of_the_mean_size": 16.4, "mean_absolute_difference_in_changes_between_members_as_percent_of_their_mean_size": 1.4}}}, {"quantity": "the threshold at 0 K of dissociative ionisation, in eV", "methods_and_checks": ["A threshold is the least energy that an electron has to bring for the parts at rest, with no barrier or resonance calculated, and a negative one means that the step gives out energy. Single points in PySCF, in a triple-zeta basis with diffuse functions (quadruple zeta for CCSD(T)), on ωB97X-D3(BJ) structures, with a shared spin–orbit shift and, unless the value is vertical, zero-point energy. A member may never have been made. Each ion has the lowest form that any start reached. Other isomers weren't searched for, and may lie lower. The check that follows covers only the members that are marked as within it. On 16 measured thresholds of dissociative ionisation (of halomethanes, three hydrides and three carbonyls), ωB97M-V is off by a mean of 0.25 eV (2.1%), which passes the limit of 3% that was set beforehand, as do its trends."], "members": [{"member": "e⁻ + GaH(NMe2) → GaH⁺ + NMe2 + 2 e⁻ (X = H)", "ωB97M-V": 9.99, "PBE0-D3(BJ)": 9.98, "r²SCAN-D4": 10.04, "B2GP-PLYP-D3(BJ)": 10.09, "CCSD(T)": 10.18}, {"member": "e⁻ + GaMe(NMe2) → GaMe⁺ + NMe2 + 2 e⁻ (X = Me)", "ωB97M-V": 9.28, "PBE0-D3(BJ)": 9.26, "r²SCAN-D4": 9.31, "B2GP-PLYP-D3(BJ)": 9.39, "CCSD(T)": 9.5}, {"member": "e⁻ + GaCl(NMe2) → GaCl⁺ + NMe2 + 2 e⁻ (X = Cl)", "ωB97M-V": 10.66, "PBE0-D3(BJ)": 10.63, "r²SCAN-D4": 10.67, "B2GP-PLYP-D3(BJ)": 10.76, "CCSD(T)": 10.84}, {"member": "e⁻ + Ga(NMe2)2 → Ga(NMe2)⁺ + NMe2 + 2 e⁻ (X = NMe2, dimethylamido)", "ωB97M-V": 8.32, "PBE0-D3(BJ)": 8.29, "r²SCAN-D4": 8.36, "B2GP-PLYP-D3(BJ)": 8.5, "CCSD(T)": 8.62}], "agreement": {"margin": 0.05, "all methods": {"on_each_member's_sign": {"agree": 4, "disagree": 0}, "on_each_pair's_order": {"agree": 6, "disagree": 0}}, "PBE0-D3(BJ) against ωB97M-V": {"on_each_member's_sign": {"agree": 4, "disagree": 0}, "on_each_pair's_order": {"agree": 6, "disagree": 0}, "mean_difference": -0.0225, "mean_absolute_difference_as_percent_of_the_mean_size": 0.2, "mean_absolute_difference_in_changes_between_members_as_percent_of_their_mean_size": 0.9}, "r²SCAN-D4 against ωB97M-V": {"on_each_member's_sign": {"agree": 4, "disagree": 0}, "on_each_pair's_order": {"agree": 6, "disagree": 0}, "mean_difference": 0.0325, "mean_absolute_difference_as_percent_of_the_mean_size": 0.3, "mean_absolute_difference_in_changes_between_members_as_percent_of_their_mean_size": 1.7}, "B2GP-PLYP-D3(BJ) against ωB97M-V": {"on_each_member's_sign": {"agree": 4, "disagree": 0}, "on_each_pair's_order": {"agree": 6, "disagree": 0}, "mean_difference": 0.123, "mean_absolute_difference_as_percent_of_the_mean_size": 1.3, "mean_absolute_difference_in_changes_between_members_as_percent_of_their_mean_size": 3.2}, "CCSD(T) against ωB97M-V": {"on_each_member's_sign": {"agree": 4, "disagree": 0}, "on_each_pair's_order": {"agree": 6, "disagree": 0}, "mean_difference": 0.222, "mean_absolute_difference_as_percent_of_the_mean_size": 2.3, "mean_absolute_difference_in_changes_between_members_as_percent_of_their_mean_size": 5.0}}}, {"quantity": "the threshold at 0 K of dissociative attachment, with the electron on what remains, in eV", "methods_and_checks": ["A threshold is the least energy that an electron has to bring for the parts at rest, with no barrier or resonance calculated, and a negative one means that the step gives out energy. Single points in PySCF, in a triple-zeta basis with diffuse functions (quadruple zeta for CCSD(T)), on ωB97X-D3(BJ) structures, with a shared spin–orbit shift and, unless the value is vertical, zero-point energy. A member may never have been made. Each ion has the lowest form that any start reached. Other isomers weren't searched for, and may lie lower. Thresholds of attachment aren't checked against measurements."], "members": [{"member": "e⁻ + GaH(NMe2) → GaH⁻ + NMe2 (X = H)", "ωB97M-V": 1.49, "PBE0-D3(BJ)": 1.42, "r²SCAN-D4": 1.39, "B2GP-PLYP-D3(BJ)": 1.67, "CCSD(T)": 1.58}, {"member": "e⁻ + GaCl(NMe2) → GaCl⁻ + NMe2 (X = Cl)", "ωB97M-V": 0.58, "PBE0-D3(BJ)": 0.54, "r²SCAN-D4": 0.52, "B2GP-PLYP-D3(BJ)": 0.75, "CCSD(T)": 0.71}], "agreement": {"margin": 0.05, "all methods": {"on_each_member's_sign": {"agree": 2, "disagree": 0}, "on_each_pair's_order": {"agree": 1, "disagree": 0}}, "PBE0-D3(BJ) against ωB97M-V": {"on_each_member's_sign": {"agree": 2, "disagree": 0}, "on_each_pair's_order": {"agree": 1, "disagree": 0}, "mean_difference": -0.055, "mean_absolute_difference_as_percent_of_the_mean_size": 5.3, "mean_absolute_difference_in_changes_between_members_as_percent_of_their_mean_size": 3.3}, "r²SCAN-D4 against ωB97M-V": {"on_each_member's_sign": {"agree": 2, "disagree": 0}, "on_each_pair's_order": {"agree": 1, "disagree": 0}, "mean_difference": -0.08, "mean_absolute_difference_as_percent_of_the_mean_size": 7.7, "mean_absolute_difference_in_changes_between_members_as_percent_of_their_mean_size": 4.4}, "B2GP-PLYP-D3(BJ) against ωB97M-V": {"on_each_member's_sign": {"agree": 2, "disagree": 0}, "on_each_pair's_order": {"agree": 1, "disagree": 0}, "mean_difference": 0.175, "mean_absolute_difference_as_percent_of_the_mean_size": 16.9, "mean_absolute_difference_in_changes_between_members_as_percent_of_their_mean_size": 1.1}, "CCSD(T) against ωB97M-V": {"on_each_member's_sign": {"agree": 2, "disagree": 0}, "on_each_pair's_order": {"agree": 1, "disagree": 0}, "mean_difference": 0.11, "mean_absolute_difference_as_percent_of_the_mean_size": 10.6, "mean_absolute_difference_in_changes_between_members_as_percent_of_their_mean_size": 4.4}}}]}